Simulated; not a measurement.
{"formula": "SrZr4(AsO4)6", "space_group": "R-3", "property": "point defect", "of": {"defect": "F on O's site", "site": ["O", "18f", 0.0805, 0.216, 0.696]}, "method": {"name": "r²SCAN supercell at one k-point, searched from several starting structures in PBEsol, corrected for its size, and set against HSE06's band edges", "program": "VASP 6.6.1, with our DFT code for the band edges and the permittivity, and pydefect 0.10.1 for the correction"}, "notes": ["The remaining notes are on the crystal's structure and ground state.", "The gap in r²SCAN is typically 20 to 30% too narrow, by our tests."], "caution": "Some of these results are doubtful; see the notes after them.", "values": {"host_band_gap_eV": 6.4, "stable_charges": [1, -1], "transition_levels": [{"charges": "+1/-1", "above_valence_band_eV": 3.02, "below_conduction_band_eV": 3.38}], "formation_energy_with_fermi_level_at_valence_band_top_eV": {"+1": -2.09, "-1": 3.96}, "formation_energy_with_fermi_level_in_mid_gap_eV": 0.76, "growth_for_these_energies": {"favours_the_defect": "most", "chemical_potentials_from_elements_at_0_K_eV": {"F": -2.96, "O": -1.42}, "in_equilibrium_with": ["solid Zr₂O(AsO₄)₂ (structure by analogy)", "solid As₂O₃ from the Materials Project", "solid Sr₅Zr₃F₂₂ from the Materials Project", "solid Zr(AsO₄)F from Alexandria"]}}, "structure": {"cell": {"a": 8.992, "c": 24.056}, "sites": [["Sr", "3a", 0, 0, 0], ["Zr", "6c", 0, 0, 0.1469], ["Zr", "6c", 0, 0, 0.3561], ["As", "18f", 0.0073, 0.287, 0.7477], ["O", "18f", 0.0131, 0.1811, 0.0862], ["O", "18f", 0.0019, 0.8111, 0.192], ["O", "18f", 0.0727, 0.2191, 0.4016], ["O", "18f", 0.0805, 0.216, 0.696]], "relaxed_in": "r²SCAN", "starting_structure": "a calculated one from the Materials Project"}, "ground_state": {"method": "r²SCAN", "program": "our DFT code", "energy_above_hull_meV_per_atom": 0, "magnetic_order": "none"}, "notes_on_the_results": {"notes": ["Charges from +1 to −1 were calculated, in a supercell of 105 atoms whose images lie 9.6 Å apart. There, at one mean-value k-point, away from Γ, VASP relaxed 13 defect structures with PBEsol, and then, with r²SCAN, the best at each charge that the defect held. A relaxation stops, often at its first step in the second functional, once it is predicted to gain under 4 meV more in the first or 8 meV in the second, and that gain is counted. One that runs out of steps may have up to 50 meV left. The size correction (after Kumagai and Oba) uses a static permittivity of 9.4 to 12.5 by axis. Of three sites it is on the one that is lowest at a charge of +1, by 0.05 and 0.14 eV in PBEsol. Its other charges were started only there, and on another site its levels may differ. Of the four sites that O has, only three were calculated.", "Aligned by the mean electrostatic potential, HSE06's valence-band top lies 0.81 eV below r²SCAN's, and its conduction-band bottom 0.44 eV above r²SCAN's, whose gap is 5.15 eV with the supercell's settings. Unless it is said below, a deep level stays put while those edges move, so its depth changes by that edge's shift.", "The level (+1/−1) takes more than one electron at once (negative U), and there the charge 0 lies 0.22 eV higher with its hole self-trapped (and its self-interaction taken out).", "At a charge of +1, it has 1 As at 1.79 Å and 1 Zr at 2.34 Å, where O had 1 As at 1.68 Å and 1 Zr at 2.11 Å. At a charge of −1, it has 1 Zr at 2.04 Å and 1 Sr at 2.43 Å, where O had 1 As at 1.68 Å and 1 Zr at 2.11 Å (of which 1 As is now 3.67 Å away), and lies 0.5 Å off the site, and one As atom has moved 1.6 Å away from the defect's site.", "The following capture's numbers are only for information, and aren't settled, since one of its two states is never stable. At a charge of 0 the defect can capture an electron from the conduction-band bottom, which frees 3.60 eV. The atoms then move, by 3.6 amu^½ Å in mass-weighted distance, and give 1.40 eV to phonons, so the emission peaks at 2.20 eV. Of that relaxation, 0.35 eV is the correction for the cell's size, mostly for the ions' polarisation beyond it. The motion and its forces are only those within the cell. By the forces that set off that motion, the phonons' mean energy is 77 meV, and so the Huang–Rhys factor is 18. That makes the band 0.78 eV wide at half its height in the cold, and 0.82 eV at 300 K. The two states' parabolas cross 0.86 eV up, which is the classical barrier to capture without light. Any error in HSE06's gap passes into these energies. This capture is at the level (0/−1), 2.80 eV above the valence-band top and 3.60 eV below the conduction-band bottom. That isn't among the levels above, since the state at a charge of 0 misses being stable by 0.22 eV where it comes nearest. In that state the hole traps itself. 38% of its orbital is on one As, with 49% in all on three O nearby. The As's 3 bonds to O, of 1.77 Å, shorten by 0.07 Å. At one O, the angle between its two bonds opens from 154° to 164°.", "With the Fermi level at the valence-band top, the formation energy is 1.16 eV at a charge of 0. By these runs that charge is never stable.", "F₂ and O₂ are taken as no richer than at 1000 K and 1 bar, and all else is at 0 K. With the Fermi level less than 2.09 eV above the valence-band top, or less than 2.44 eV below the conduction-band bottom, its energy is below zero, so it would form until it had pushed the Fermi level back.", "Only the nearest neighbours are listed, so longer bonds may be left out. HSE06 often makes so wide a gap too narrow, by a few tenths of an eV or, in the widest, by over 2 eV, so levels may lie further from one edge or both than is given, and one just inside the true gap may be missed. The edges' error also passes into the formation energies of charged states, and of those with a shallow or localised carrier."], "on_the_method": {"known_error": "Twenty donors' levels were 0.15 eV from measured ones on average, but the seven deeper than 0.1 eV were 0.4 off and the worst 1.4; formation energies were 0.5 eV off for Schottky and Frenkel pairs, nearly all in halides, and a like calculation of neutral oxygen vacancies was 0.8 eV off."}}, "run_times": {"this_property": ["Our DFT code, r²SCAN single point (35 atoms, 16 k-points): 10 s on 4 vCPUs (AMD EPYC).", "Our DFT code, HSE06 single point with band energies (35 atoms, 16 k-points, bands at 2 k-points): 2.6 min on 16 vCPUs (AMD EPYC).", "Our DFT code, r²SCAN single point with band energies (35 atoms, 50 k-points, bands at 4 k-points): 12 s on 16 vCPUs (AMD EPYC).", "Our DFT code, r²SCAN DFPT Γ-point phonons, permittivity and Born charges with their ground state (35 atoms, 16 k-points, further k-points of its own for the field's response): 83 s on 16 vCPUs (AMD EPYC).", "pydefect, finite-size charge corrections, 19 runs: 2 to 4 s each on 4 vCPUs (AMD EPYC), summing to 56 s.", "Its runs, timed or not, include those on the perfect crystal, and any on an element, but not those behind its hull of competing phases."]}}